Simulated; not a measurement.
{"formula": "Rb3Mn2I2Cl5", "space_group": "I4/mmm", "property": "electric field gradients and quadrupole couplings", "method": {"name": "r²SCAN+U+rVV10 (U = 1.7 eV on Mn)", "program": "dft", "known_error": "In our tests on 74 crystals, none a known magnet or with a U, 83 quadrupole couplings lay typically 10% from the measured ones, but small ones can be far off, and in four salts with nearly degenerate d orbitals Fe's Mössbauer splittings were mostly 1.6 to 3 times too large."}, "notes": ["The gradients are for atoms at rest. Vzz is the tensor's principal value of largest size. A coupling is the size of eQVzz/h, for the isotope's tabulated quadrupole moment Q (Stone, IAEA, INDC(NDS)-0833, 2021). A site's number counts its element's sites in the structure's order.", "Spin–orbit coupling is left out, which can move the gradients at and beside I. In our tests it moved some heavy elements' by next to nothing, and Bi's in Bi₂Se₃ by over half.", "The gradients are those of the magnetic state, whose order, uneven filling of the orbitals or slight distortion can give a site a gradient or an asymmetry that the structure's symmetry forbids. Where it makes a site's atoms differ, the largest is given. An NQR line leaves out the hyperfine field of that order, which would split it.", "The remaining notes are on the crystal's structure and ground state.", "In our tests on five chlorides and bromides, the gap in r²SCAN with a U was up to 1.5 eV too narrow.", "With spin–orbit coupling a gap in r²SCAN+U+rVV10 is usually too narrow, so it needn't be nearer the real one than the gap without.", "r²SCAN+U+rVV10 can choose the wrong magnetic order, or give one to a crystal that really has none."], "values": {"sites": {"Rb1": {"Vzz_1e21_V_per_m2": 0.34, "asymmetry": 0.0, "isotope": "87Rb", "quadrupole_coupling_size_MHz": 1.09, "highest_NQR_line_MHz": 0.544}, "Rb2": {"Vzz_1e21_V_per_m2": 0.84, "asymmetry": 0.0, "isotope": "87Rb", "quadrupole_coupling_size_MHz": 2.72, "highest_NQR_line_MHz": 1.36}, "Mn": {"Vzz_1e21_V_per_m2": -0.72, "asymmetry": 0.0, "isotope": "55Mn", "quadrupole_coupling_size_MHz": 5.75, "highest_NQR_line_MHz": 1.73}, "I": {"Vzz_1e21_V_per_m2": 18.7, "asymmetry": 0.0, "isotope": "127I", "quadrupole_coupling_size_MHz": 311, "highest_NQR_line_MHz": 93.4}, "Cl1": {"Vzz_1e21_V_per_m2": 10.2, "asymmetry": 0.0, "Vzz_axis": "along c (towards a neighbouring Mn)", "isotope": "35Cl", "quadrupole_coupling_size_MHz": 20.2, "highest_NQR_line_MHz": 10.1}, "Cl2": {"Vzz_1e21_V_per_m2": 9.74, "asymmetry": 0.11, "Vzz_axis": "at right angles to c (towards a neighbouring Mn)", "isotope": "35Cl", "quadrupole_coupling_size_MHz": 19.2, "highest_NQR_line_MHz": 9.64}}}, "structure": {"cell": {"a": 5.098, "c": 27.661}, "sites": [["Rb", "2a", 0, 0, 0], ["Rb", "4e", 0, 0, 0.1706], ["Mn", "4e", 0, 0, 0.4083], ["I", "4e", 0, 0, 0.3043], ["Cl", "2b", 0, 0, 0.5], ["Cl", "8g", 0, 0.5, 0.0881]], "relaxed_in": "r²SCAN+U+rVV10 (U = 1.7 eV on Mn)", "starting_structure": "a calculated one from the Alexandria database"}, "ground_state": {"method": "r²SCAN+U+rVV10", "program": "dft", "energy_above_hull_meV_per_atom": 0, "magnetic_order": "antiferromagnetic"}, "notes_on_the_results": {"notes": ["By Löwdin's projections, Cl1's p orbital along the axis of Vzz holds 1.81 electrons, and the two across it 1.95 each on average; Cl2's p orbital along the axis of Vzz holds 1.82 electrons, and the two across it 1.95 each on average. These counts move charge from anions to cations, so they compare only between sites with like neighbours, and to about 0.03 electron. In our tests an imbalance of under 0.2 electron followed the gradient poorly."]}, "run_times": {"this_property": ["r²SCAN+U+rVV10 single point with electric field gradients (24 atoms, 75 k-points, spin-polarised): 34 s on 16 vCPUs (Intel Xeon).", "r²SCAN+U+rVV10 single point (24 atoms, 75 k-points, spin-polarised): 52 s on 16 vCPUs (Intel Xeon).", "Together these used 23 vCPU-minutes."]}}